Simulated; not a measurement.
{"formula": "MnV3(PO4)6", "space_group": "P1", "property": "refractive index and optical absorption", "method": {"name": "r²SCAN+U by independent particles, moved to HSE06's gap, without excitons, local fields, phonons or spin–orbit coupling", "program": "dft", "known_error": "We have no test on magnets, and in our tests on 54 other crystals with direct gaps over 1.2 eV, it missed the refractive index measured below the gap by 3% on average."}, "notes": ["HSE06 can hold up moments and open a false gap in a compound that is really a metal, as many with one d electron or a mixed valence are.", "The onsets share the error of HSE06's gap. In our tests on 44 magnetic insulators of 3d metals, HSE06 missed the measured gap, mostly an edge of absorption, by 0.7 eV on average, and was usually too wide.", "Coordinates of k are in the reciprocal axes of the conventional cell.", "The remaining notes are on the crystal's structure and ground state.", "In our tests on oxides, the gap in r²SCAN with a U missed measured ones by 0.5 eV on average, and was about as often too wide as too narrow.", "r²SCAN+U can choose the wrong magnetic order, or give one to a crystal that really has none.", "With a U, an order of the d orbitals can distort a crystal far more than it really does."], "caution": "Some of these results are doubtful; see the notes after them.", "values": {"refractive_index_at_long_wavelengths": 2.1, "electronic_permittivity": 4.41, "refractive_index_at_589_nm": 2.44, "refractive_index_at_589_nm_by_polarisation": {"at 7° from b": 2.33, "at 40° from a": 2.41, "at 55° from c": 2.58}, "birefringence_at_long_wavelengths": 0.032, "birefringence_at_589_nm": 0.248, "abbe_number": null, "onset_of_direct_absorption_at_1_per_μm_eV": 2.12, "onset_above_band_gap_eV": 0.03, "onset_of_direct_absorption_at_10_per_μm_eV": 3.28, "direct_absorption_at_589_nm_per_μm": 0, "efficiency_of_an_ideal_solar_cell_0.5_μm_thick_by_direct_absorption_percent": 15.8}, "structure": {"cell": {"a": 8.223, "b": 8.242, "c": 8.581, "alpha": 61.38, "beta": 61.39, "gamma": 60.1}, "sites": [["Mn", "1a", 0, 0, 0], ["V", "1a", 0.2933, 0.2833, 0.1342], ["V", "1a", 0.5073, 0.5082, 0.482], ["V", "1a", 0.7858, 0.7793, 0.651], ["P", "1a", 0.1148, 0.389, 0.8166], ["P", "1a", 0.1772, 0.892, 0.3104], ["P", "1a", 0.3917, 0.6781, 0.8166], ["P", "1a", 0.6241, 0.1767, 0.3096], ["P", "1a", 0.6768, 0.1119, 0.819], ["P", "1a", 0.8941, 0.6196, 0.3125], ["O", "1a", 0.0198, 0.8281, 0.4922], ["O", "1a", 0.0969, 0.4652, 0.2751], ["O", "1a", 0.1302, 0.1875, 0.8401], ["O", "1a", 0.1351, 0.398, 0.9803], ["O", "1a", 0.162, 0.0922, 0.289], ["O", "1a", 0.1666, 0.8768, 0.1448], ["O", "1a", 0.1857, 0.8335, 0.8483], ["O", "1a", 0.2719, 0.4515, 0.6346], ["O", "1a", 0.3794, 0.737, 0.3317], ["O", "1a", 0.4165, 0.481, 0.9694], ["O", "1a", 0.4476, 0.6496, 0.6297], ["O", "1a", 0.4623, 0.1707, 0.2724], ["O", "1a", 0.4857, 0.1155, 0.9815], ["O", "1a", 0.5458, 0.7512, 0.7926], ["O", "1a", 0.5497, 0.3765, 0.3359], ["O", "1a", 0.6383, 0.2768, 0.6389], ["O", "1a", 0.6536, 0.0144, 0.4905], ["O", "1a", 0.7397, 0.549, 0.3336], ["O", "1a", 0.7529, 0.9132, 0.7864], ["O", "1a", 0.8166, 0.1682, 0.1458], ["O", "1a", 0.8349, 0.6448, 0.5003], ["O", "1a", 0.8358, 0.1286, 0.8475], ["O", "1a", 0.8673, 0.8184, 0.1561], ["O", "1a", 0.9107, 0.5457, 0.7993]], "relaxed_in": "r²SCAN+U (U = 1.7 eV on Mn and 1 eV on V)", "starting_structure": "a calculated one from the Materials Project"}, "ground_state": {"method": "r²SCAN+U", "program": "dft", "energy_above_hull_meV_per_atom": 34, "magnetic_order": "ferromagnetic", "kind_of_order_is_decided_in_this_method": false}, "notes_on_the_results": {"notes": ["Every transition is moved up by 1.36 eV, which makes the least direct gap 2.11 eV, as in HSE06. The band gap in HSE06 is 2.08 eV, and without phonons nothing is absorbed between the two.", "The transition across r²SCAN+U's least direct gap, at the zone-boundary point k = (0, 0.5, 0.5), is weak: its Kane energy 2|p|²/m is 0.02 eV, as a mean over polarisations. The first transition at that point whose mean Kane energy is 1 eV or more lies 1.65 eV higher.", "The polarisations' onsets lie close together: their spread, from where one reaches 1 per μm to where all do, is 0.04 eV.", "Up to 9 eV, the mean ε₂, smoothed, has peaks of 0.95 at 2.3 eV, 6.8 at 3.9 eV and 2.1 at 7.6 eV.", "The mean index rises by 0.0276 from 656 to 486 nm, for an Abbe number of 52.7, which doesn't count, since the crystal absorbs at or near those wavelengths.", "Sunlight (AM1.5G) offers 12.9 mA/cm² above the band gap of 2.08 eV, of which a film 500 nm thick on a mirror, with no reflection at its front, absorbs 9.6. With only the radiative loss of a perfect absorber with that gap, a film's efficiency would be 15.8%. That is as uncertain as the absorption near the edge.", "The shift exceeds the gap that it corrects, so the strength of the absorption near the edge is uncertain. Where that absorption is strong, the index is uncertain too, even at long wavelengths. In a magnet one shift for all transitions is crude, and those within an ion's own shell, which colour many such crystals, are missing.", "The remaining notes are on the crystal's structure and ground state.", "The crystal's relaxation began in space group R3 with 34 atoms in the primitive cell, and didn't keep that symmetry.", "The magnetic order is undecided, since the lowest states are too close to rank with confidence."]}, "run_times": {"this_property": ["HSE06 single point with band energies (34 atoms, 3×3×3 k-mesh, bands at 11 k-points, spin-polarised): 6.1 min on 16 vCPUs (AMD EPYC).", "r²SCAN+U single point with independent-particle optics, 2 runs (34 atoms, 120 k-points, spin-polarised): 8.7 min (1 k-point for the optics, 63 empty bands) and 2.2 h (114 empty bands) on 16 vCPUs (AMD EPYC).", "Together these used 39 vCPU-hours."]}}